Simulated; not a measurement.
{"formula": "CaYCuTeSe2", "space_group": "Cmcm", "property": "point defect", "of": {"defect": "F on Se's site"}, "method": {"name": "HSE06 supercell at one k-point, with the atoms held where r²SCAN+rVV10 left them after a search in PBEsol, and corrected for its size", "program": "VASP 6.6.1, with our DFT code for the band gap and the permittivities, and pydefect 0.10.1 for the correction"}, "notes": ["Charges from +1 to −1 were calculated, in a supercell of 60 atoms whose images lie 11.1 Å apart. There, at one mean-value k-point, away from Γ, VASP relaxed ten defect structures with PBEsol, and then, with r²SCAN+rVV10, the best at each charge that the defect held. A relaxation stops, often at its first step in the second functional, once it is predicted to gain under 4 meV more in the first or 8 meV in the second, and that gain is counted. One that runs out of steps may have up to 50 meV left. The size correction (after Kumagai and Oba) uses a static permittivity of 13.1 to 17.3 by axis.", "Only the nearest neighbours are listed, so longer bonds may be left out.", "A shallow level's depth isn't the hybrid's own, since the model takes its mass and permittivity from the study in r²SCAN.", "The remaining notes are on the crystal's structure and ground state.", "r²SCAN+rVV10 puts Cu's and Ag's filled d levels too high, so such a compound's gap is typically 0.6 to 1.1 eV too narrow, and can close."], "caution": "Some of these results are doubtful; see the notes after them.", "values": {"host_band_gap_eV": 1.47, "stable_charges": [1, 0], "transition_levels": [{"charges": "+1/0", "above_valence_band_eV": 1.42, "below_conduction_band_eV": 0.04, "kind": "shallow donor"}]}, "structure": {"cell": {"a": 4.034, "b": 13.549, "c": 11.07}, "sites": [["Ca", "4c", 0, 0.2187, 0.25], ["Y", "4a", 0, 0, 0], ["Cu", "4c", 0, 0.5242, 0.25], ["Te", "4c", 0, 0.9013, 0.25], ["Se", "8f", 0, 0.3648, 0.5766]], "relaxed_in": "r²SCAN+rVV10", "starting_structure": "a calculated one from the Open Quantum Materials Database"}, "ground_state": {"method": "r²SCAN+rVV10", "program": "our DFT code", "energy_above_hull_meV_per_atom": 41, "magnetic_order": "none"}, "notes_on_the_results": {"notes": ["VASP then ran HSE06 on three of the defect's structures and on the perfect cell, with the atoms held. Those are the states that were stable in r²SCAN or might become so, and the hybrid hasn't tested any other charge. The valence-band top is the perfect cell's highest level, moved by r²SCAN's step from its k-point to the true top, and the gap of 1.5 eV is HSE06's by our DFT code. These values leave out spin–orbit coupling, which narrows the ground state's gap by 0.07 eV.", "As the Fermi level rises through the gap, the defect's charge goes from +1 to 0. (+1/0) is shallow: no deeper state of its electron was found, and a hydrogen-like model with a calculated band mass of 0.77 free-electron masses binds it by roughly 0.045 eV. No negative state was found to be stable in the gap (though the crossing (+1/−1) lies only 0.17 eV inside the conduction band).", "Counting from the valence-band top, the study from r²SCAN+rVV10's energies, in the same gap, has (+1/0) shallow, about 0.045 eV from the conduction-band bottom by a hydrogen-like model.", "At a charge of +1, it has 2 Y at 2.22 Å, where Se had 1 Cu at 2.44 Å, 2 Y at 2.85 Å and 2 Ca at 3.01 Å (of which 2 Ca are now 3.97 Å away and 1 Cu is now 3.23 Å away), and lies 0.9 Å off the site, and one Cu atom has moved 1.0 Å away from the defect's site.", "In HSE06 some of the charge is in a band at a charge of 0, so that state is left out.", "These further numbers aren't settled. A state at a charge of 0 isn't counted, since some of the charge is in a band. If it is counted, then by HSE06's own states, at +1, 0 and −1, (+1/0) lies 0.17 eV inside the conduction band. The energy of so spread an electron depends on the cell. At its one k-point, the perfect crystal's lowest empty level lies 0.37 eV above the conduction-band bottom, and the electron gains up to 0.09 eV by exchange with itself."], "on_the_method": {"known_error": "Twenty donors' levels were 0.13 eV from measured ones on average, but the eight deeper than 0.1 eV were 0.3 off and the worst 1.2."}}, "run_times": {"this_property": ["Our DFT code, r²SCAN single point, 2 runs (12 atoms): 12 s (40 k-points) and 36 s (144 k-points) on 4 vCPUs (AMD EPYC).", "Our DFT code, r²SCAN single point with band energies, 2 runs (12 atoms, 40 k-points): 16 s (bands at 4 k-points) and 27 s (bands at 52 k-points) on 4 vCPUs (AMD EPYC).", "Our DFT code, HSE06 single point with band energies (12 atoms, 81 k-points, bands at 1 k-point): 2.6 min on 16 vCPUs (AMD EPYC).", "Our DFT code, r²SCAN single point with band energies (12 atoms, 96 k-points, bands at 4 k-points): 21 s on 4 vCPUs (Intel Xeon).", "Our DFT code, r²SCAN DFPT Γ-point phonons, permittivity and Born charges with their ground state (12 atoms, 96 k-points, further k-points of its own for the field's response): 2.7 min on 16 vCPUs (Intel Xeon).", "pydefect, finite-size charge corrections, 11 runs: 2 to 3 s each on 4 vCPUs, summing to 23 s.", "Its runs, timed or not, include those on the perfect crystal, and the semilocal search for the defect's structures."]}}